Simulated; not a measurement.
{"formula": "LaYCu2O2S2", "space_group": "P4mm", "property": "electronic permittivity and Born charges", "method": {"name": "HSE06 perturbation theory, with the ions held, on the structure from r²SCAN", "program": "dft", "known_error": "In our tests of HSE06 on 19 crystals without moments, the electronic permittivity was typically 2% from the measured one, and at worst 35% too low."}, "notes": ["The indices and the reflectance, at normal incidence, hold well below the gap and above the vibrations, and the polarisability is by Clausius and Mossotti's relation. A single permittivity is a mean over directions, and the single index and the reflectance follow from the mean electronic permittivity. The principal indices are listed lowest first, and the birefringence is their spread.", "Tensors have x along a and y in the plane of a and b, and a Born tensor is that of the atom at its site's listed position, with a row for each direction of the field. An element's sites are numbered in the structure's order.", "The structure's stability wasn't tested in HSE06.", "The remaining notes are on the crystal's structure and ground state.", "r²SCAN binds monovalent Cu in oxides too weakly against divalent Cu and the metal, by about 0.1 eV for each Cu atom in our test against measurement. So it makes Cu₂O unstable against CuO and Cu, though the real one is stable.", "r²SCAN puts Cu's and Ag's filled d levels too high, so such a compound's gap is typically 0.6 to 1.1 eV too narrow, and can close."], "structure": {"cell": {"a": 3.898, "c": 8.435}, "sites": [["La", "1a", 0, 0, 0], ["Y", "1b", 0.5, 0.5, 0.285], ["Cu", "2c", 0.5, 0, 0.6387], ["O", "2c", 0.5, 0, 0.1568], ["S", "1a", 0, 0, 0.4778], ["S", "1b", 0.5, 0.5, 0.8089]], "relaxed_in": "r²SCAN", "starting_structure": "a calculated one from the Open Quantum Materials Database"}, "values": {"electronic_permittivity": 5.98, "refractive_index": 2.45, "principal_refractive_indices": [2.324, 2.505, 2.505], "birefringence": 0.181, "reflectance_below_the_gap": 0.176, "electronic_polarisability_Å3_per_formula_unit": 19.1, "electronic_permittivity_tensor": [[6.27, 0, 0], [0, 6.27, 0], [0, 0, 5.4]], "born_charges_e": [{"site": "La", "mean": 4.42, "tensor": [[4.37, 0, 0], [0, 4.37, 0], [0, 0, 4.54]]}, {"site": "Y", "mean": 4.38, "tensor": [[4.43, 0, 0], [0, 4.43, 0], [0, 0, 4.27]]}, {"site": "Cu", "mean": 0.76, "tensor": [[0.97, 0, 0], [0, 0.91, 0], [0, 0, 0.42]]}, {"site": "O", "mean": -2.97, "tensor": [[-2.96, 0, 0], [0, -2.84, 0], [0, 0, -3.09]]}, {"site": "S1", "mean": -2.14, "tensor": [[-2.4, 0, 0], [0, -2.4, 0], [0, 0, -1.63]]}, {"site": "S2", "mean": -2.26, "tensor": [[-2.48, 0, 0], [0, -2.48, 0], [0, 0, -1.82]]}]}, "ground_state": {"method": "r²SCAN", "program": "dft", "energy_above_hull_meV_per_atom": 29, "magnetic_order": "none"}, "run_times": {"this_property": ["HSE06 single point (8 atoms, 75 k-points): 12 s on 16 vCPUs (AMD EPYC).", "HSE06 DFPT permittivity and Born charges with their ground state (8 atoms, 75 k-points, 256-point k-mesh for the field's response in a reduced basis, 400-point k-mesh for the sum of the electric susceptibility, 18-point k-mesh for the exact exchange in that response): 12 min on 32 vCPUs (Intel Xeon).", "Together these used 6.4 vCPU-hours."]}}